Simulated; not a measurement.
{"formula": "LiPd2Ge", "space_group": "Fm-3m", "property": "the elastic constants, and the bulk, shear and Young's moduli, in a hybrid", "method": {"name": "small strains in a hybrid, starting from the crystal as relaxed in r²SCANh", "program": "dft", "run_in": "r²SCANh", "as_run": ["The DFT code strained the relaxed crystal in r²SCANh. Its stresses are corrected for a coarse k-mesh by runs of r²SCAN. r²SCAN has next to no gap there, so a second coarse mesh checks that correction. With unscreened exchange a metal's shear constants may be further off."], "in_general": "The crystal is strained slightly along each independent direction, in the hybrid that relaxed it and its own magnetic order. Each cell's atoms are relaxed on a coarse k-mesh, and r²SCAN's change of stress on a fine one corrects for that, except in a magnetic or correlated insulator, or where a strain nearly closes r²SCAN's gap. The moduli are Hill's means at 0 K. The DFT code relaxes the crystal and each strained cell's atoms, and gives the stresses. Our own scripts combine them and fit the constants.", "caveats": ["Those differ slightly, which adds to the error of any difference between the runs, and can by itself fail a check."]}, "caution": "Some of these results are doubtful; see the notes after them.", "structure": {"cell": {"a": 6.009}, "sites": [["Li", "4a", 0, 0, 0], ["Pd", "8c", 0.25, 0.25, 0.25], ["Ge", "4b", 0.5, 0.5, 0.5]], "relaxed_in": "r²SCANh", "starting_structure": "a calculated one from the Materials Project"}, "values": {"bulk_modulus_in_GPa": 139, "shear_modulus_in_GPa": 42, "Young's_modulus_in_GPa": 116}, "notes_on_the_results": {"notes": ["The DFT code strained the relaxed crystal in r²SCANh. Its stresses are corrected for a coarse k-mesh by runs of r²SCAN. r²SCAN has next to no gap there, so a second coarse mesh checks that correction. With unscreened exchange a metal's shear constants may be further off.", "Elastic constants in GPa (atoms relaxed under strains of about 2%): C₁₁ = 162, C₁₂ = 127, C₄₄ = 75.9.", "A polycrystal, by Hill's mean: bulk modulus 139 GPa, shear modulus 42.5 GPa, Young's modulus 116 GPa, Poisson's ratio 0.36. The crystal is so anisotropic that the mean is only a rough guide, since Reuss's and Voigt's bounds put the shear modulus between 32.4 and 52.5 GPa.", "With 729 k-points on the coarse mesh in place of 432, the bulk and shear moduli are 138 and 39.2 GPa, and single strains' stiffnesses move by up to 18%.", "Held at r²SCANh's lattice and not its own, and with its atoms relaxed, r²SCAN gives a bulk modulus of 141 GPa and a shear modulus of 34.8 GPa."], "on_the_method": {"caveats": ["With 729 k-points on the coarse mesh in place of 432, the bulk and shear moduli are 138 and 39.2 GPa, and single strains' stiffnesses move by up to 18%."]}}, "run_times": {"this_calculation": ["r²SCAN relaxation in a fixed cell for the elastic constants (4 atoms, 17×17×17 k-mesh, 1 step): 7 s on 4 vCPUs (AMD EPYC).", "r²SCAN relaxation in a fixed cell for the elastic constants, 2 runs (4 atoms, 17×17×17 k-mesh): 20 s (1 step) and 30 s (3 steps) on 16 vCPUs.", "r²SCANh relaxation in a fixed cell for the elastic constants, 2 runs (4 atoms, 432 k-points): 51 s (2 steps) and 2.2 min (3 steps) on 16 vCPUs.", "r²SCAN single point for the elastic constants, 4 runs (4 atoms): from 4 s (432 k-points) to 4 s (9×9×9 k-mesh) on 4 vCPUs (AMD EPYC), summing to 16 s.", "r²SCAN single point for the elastic constants, 2 runs (4 atoms, 17×17×17 k-mesh): 16 to 18 s each on 4 vCPUs (AMD EPYC).", "r²SCANh single point for the elastic constants, 2 runs (4 atoms, 9×9×9 k-mesh): 60 to 65 s each on 16 vCPUs (AMD EPYC).", "Together these used 1.7 vCPU-hours."]}}